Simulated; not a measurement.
{"formula": "Mg4NiIn", "space_group": "C2/c", "property": "plasma frequency and Fermi velocity", "method": {"name": "r²SCAN", "program": "The DFT code and BoltzTraP2 26.3.1", "known_error": "In our tests on 28 metals, its plasma frequencies missed the measured ones by 13% in the median and were mostly too high, most of all in the magnets Fe and FeSn, at 1.7 and 2.6 times the measured."}, "notes": ["BoltzTraP2 interpolated the bands from 5414 irreducible k-points. The sums over the Fermi surface are at 300 K, without spin–orbit coupling. The plasma frequency is Drude's, unscreened. All electrons are taken to have one mean free path λ, which isn't calculated. Correlations that make electrons heavier are left out."], "caution": "The crystal's structure or ground state is in some doubt; see the notes after the results.", "values": {"plasma_frequency_eV": 4.61, "rms_fermi_velocity_1e5_m_per_s": 6.49, "resistivity_times_mean_free_path_1e-16_ohm_m2": 16.5, "lowest_plasma_frequency_eV": 4.08, "highest_plasma_frequency_eV": 5.09, "resistivity_times_mean_free_path_along_best_axis_1e-16_ohm_m2": 14.1, "resistivity_times_mean_free_path_along_worst_axis_1e-16_ohm_m2": 19.9}, "structure": {"cell": {"a": 8.023, "b": 12.422, "c": 5.194, "beta": 109.35}, "sites": [["Mg", "8f", 0.1095, 0.1677, 0.0582], ["Mg", "8f", 0.221, 0.4234, 0.3556], ["Ni", "4e", 0, 0.0022, 0.25], ["In", "4e", 0, 0.6293, 0.25]], "relaxed_in": "r²SCAN", "starting_structure": "a calculated one from the Alexandria database"}, "ground_state": {"method": "r²SCAN", "program": "dft", "energy_above_hull_meV_per_atom": 14, "magnetic_order": "none"}, "notes_on_the_results": {"notes": ["The plasma frequency is 5.09 eV along b, 4.61 at 7° from the normal to the bc plane and 4.08 at 7° from c, with a root mean square of 4.61. On their own k-mesh, these sums have 0.39 states per eV and atom at the Fermi level.", "The resistivity times λ is 14.1 × 10⁻¹⁶ Ω m² along b, 16.4 at 6° from the normal to the bc plane and 19.9 at 6° from c, with a harmonic mean of 16.5.", "The remaining notes are on the crystal's structure and ground state.", "The crystal lies 14 meV per atom above another structure of this formula, one from Alexandria in space group Immm."]}, "run_times": {"this_property": ["r²SCAN single point with band energies, 13 runs (12 atoms, 200 k-points): from 10 s (bands at 97 k-points) to 67 s (bands at 1,353 k-points) on 16 vCPUs, summing to 5.8 min.", "BoltzTraP2, band interpolation and Boltzmann transport, 4 runs (12 atoms, 6 bands): from 6 s (97 irreducible k-points) to 24 s (1,917 irreducible k-points) on 4 vCPUs (Intel Xeon), summing to 48 s.", "BoltzTraP2, band interpolation and Boltzmann transport (12 atoms, 6 bands, 5,414 irreducible k-points): 80 s on 32 vCPUs (AMD EPYC).", "Together these used 2.3 vCPU-hours."]}}